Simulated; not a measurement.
{"material": "amorphous Sb₃₇Se₆₃", "family": "infrared chalcogenide glasses", "design": {"base": "Sb", "second": "Se", "second_percent": 63, "third": null, "third_percent": 0, "fourth": null, "fourth_percent": 0}, "nominal_atomic_percent": {"Sb": 37.0, "Se": 63.0}, "method": "A learned potential (a NEP) made 4 melts of about 100 atoms at 1400 K. The DFT code then cooled them on r²SCAN+rVV10's own forces, from 1200 to 300 K at 14 K/ps under 0.3 GPa, at Γ, with large-core PAW datasets, a cutoff of 300 eV, a smearing of 0.15 eV, steps of 10 fs and a loose convergence of the electrons. It then relaxed the atoms and the volume at 0 K, with its usual datasets. The load was chosen to bring six trial glasses near their measured densities when a learned potential cooled them. So fast a quench leaves more disorder than a real glass has, and the composition may really crystallise or unmix. The DFT code calculated the cells in r²SCAN+rVV10 at Γ, without spin. A cell counts as relaxed if no force is over 0.15 eV/Å. A learned potential proposes how the ions follow a strain or a field, and directions in which it slides are pinned. That can leave one cell's modulus a fifth too high. The moduli are Voigt's averages, an upper bound. Neighbours are counted within 0.4 Å of the sum of their covalent radii but not across four-membered rings, and their means are over the atoms. The mean bond length averages each kind of bond's median. The formation energy is from the elements' crystals, in the same build and at the same cutoff but on their own k-meshes, with no correction. The electrons' responses are plain r²SCAN's. ε∞ and the Born charges are by perturbation theory, on a shifted 2×2×2 mesh. The spectrum is the DFT code's, of independent electrons on a 2×2×2 mesh, with the empty bands raised by HSE06's shift. Tauc's line is fitted where α is 100,000 to 400,000 per cm. The index is at 1550 nm, from that spectrum alone. The index leaves out the defects' absorption, below the Tauc gap or under 0.25 eV in r²SCAN. From that cut up to the foot of the range of Tauc's fit, or to 0.2 eV above the cut if that is higher, ε₂ is capped by a curve of Tauc's form, (1 − cut/E)², which is scaled to meet the spectrum there, so that ε₂ falls to zero with no step. That shape is a choice. The index's standard error holds the cut and the cap still. A nearly gapless cell's index can be a fifth from the others'. In plain r²SCAN the mean gap of the cells is 1.22 eV at Γ, but 1.11 eV on the spectrum's mesh, so a gap at Γ can overstate a cell's band gap.", "check_against_measurements": "None of these values has been checked against measurements.", "density_g_per_cm3": {"mean": 5.094, "standard_error": 0.037, "cells": 4}, "youngs_modulus_gpa": null, "refractive_index": {"mean": 3.163, "standard_error": 0.031, "cells": 4}, "static_dielectric_constant": {"mean": 24.55, "standard_error": 1.194, "cells": 4}, "tauc_gap_ev": {"mean": 1.465, "standard_error": 0.034, "cells": 4}, "mean_coordination": {"mean": 2.475, "standard_error": 0.005, "cells": 4}, "mean_bond_length_angstrom": {"mean": 2.616, "standard_error": 0.002, "cells": 4}, "formation_energy_ev_per_atom": {"mean": -0.166, "standard_error": 0.003, "cells": 4}, "reuss_lower_bound_on_youngs_modulus_gpa": null, "neighbours": {"Sb": {"Se": {"number": 3.128, "median_distance_angstrom": 2.632}}, "Se": {"Sb": {"number": 1.837, "median_distance_angstrom": 2.632}, "Se": {"number": 0.246, "median_distance_angstrom": 2.372}}}, "spectrum": {"note": "Near and below the gap it includes the defect states that so fast a quench leaves. There one cell's transition can dominate, and so coarse a mesh can exaggerate it.", "photon_energy_ev": [0.5, 1.0, 1.5, 2.0, 2.5, 3.0, 3.5, 4.0, 4.5], "epsilon_2": [0.0, 0.0, 0.296, 3.499, 8.62, 12.159, 13.312, 13.159, 11.978]}, "each_cells_hse06_gap_between_levels_at_gamma_ev": [1.71, 1.456, 1.572, 1.672], "hse06_shift_of_the_spectrum_ev": 0.398, "each_cells_refractive_index": [3.195, 3.137, 3.228, 3.089], "notes_on_the_results": {"why_null": "Values of youngs_modulus_gpa and reuss_lower_bound_on_youngs_modulus_gpa that aren't known to be sound are left out.", "remarks": ["HSE06's highest filled and lowest empty levels at Γ may be a defect's.", "HSE06's shift is how much further apart it puts the six levels on each side of the gap, on average, than r²SCAN does.", "Tauc's line is fitted to the cells' mean r²SCAN spectrum of independent electrons, raised by HSE06's shift, where α is 100,000 to 400,000 cm⁻¹.", "The cells that have a spectrum have a mean density of 5.094 g/cm³.", "The index depends on the place and the shape of its cut. With a linear ramp from 0.2 eV below the cut to 0.2 eV above it, in place of the cap, it would be 3.167."]}, "run_times": ["melt and quench on a learned NEP in LAMMPS, and an anneal on PET-MAD-S 1.6, of which only 4 hot melts are used here, 6 runs (98 to 102 atoms): 1,188 to 1,775 s each on 4 vCPUs (AMD EPYC).", "r²SCAN+rVV10 dynamics in the DFT code, for one of a quench's four stages, 16 runs (98 to 102 atoms): 153 to 202 s each on one H100.", "r²SCAN+rVV10 relaxation, 4 runs (98 to 102 atoms): 79 to 129 s each on 8 vCPUs (AMD EPYC, Intel Xeon).", "r²SCAN optical spectrum and HSE06 levels in the DFT code, 4 runs (98 to 102 atoms): 116 to 170 s each on 16 vCPUs (AMD EPYC).", "r²SCAN+rVV10 elastic constants in the DFT code, with the ions' moves proposed by the learned potential PET-MAD-S 1.6, 4 runs (98 to 102 atoms): 195 to 270 s each on 16 vCPUs (AMD EPYC, Intel Xeon).", "r²SCAN response to a field in the DFT code, 4 runs (98 to 102 atoms): 21 to 28 s each on one H100.", "r²SCAN+rVV10 force constants in the DFT code, along moves proposed by the learned potential PET-MAD-S 1.6, 4 runs (98 to 102 atoms): 179 to 250 s each on 16 vCPUs (AMD EPYC, Intel Xeon)."]}